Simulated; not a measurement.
{"material": "Nb(110) on MgTiO₃(0001) (ilmenite structure)", "family": "metal films on oxides and halides", "design": {"metal": "Nb(110)", "substrate": "MgTiO3(0001)"}, "interface": "Nb(110) on MgTiO₃(0001) (ilmenite structure)", "metal_structure": "bcc", "model": "A clean film on a clean face, at 0 K. It is strained to a common cell with at least six of its atoms to a layer, and never to a smaller one or a multiple of that, even where the two lattices match, so it usually meets the face at many different sites. The work of adhesion is the work to part them, or twice the metal's surface energy if that is less. The contact angle follows from it by the Young–Dupré equation.", "method": "r²SCAN+rVV10 with PAW at 450 eV, in the DFT code. The learned potential PET-MAD searched for the face's reconstruction and the film's placing, and DFT relaxed the lowest that it found, with the ceramic's lower half held and the film's outer layers rigid. There is no dipole correction. Each material's crystal and surface energy, and an insulator's band edges, were calculated once beforehand, and aren't among this design's timed runs.", "check_against_measurements": {"summary": "The work of adhesion was compared with published wetting, mostly read at second hand (Harding 1970, Ogino 1973, Li 1992, Gladkikh 2015, and others). Nearly all is of liquid drops, whose works were divided by 0.78, the median ratio of the liquids' measured tensions to the calculated surface energies. On 46 pairs, changes were 0.73 J/m² off, against 0.84 for predicting none, but changes of substrate alone were no better than predicting none, and Fe, Co and Ni on silica came out about 1 J/m² too low. So the least change is supported only for a change of metal. A single contact angle, fitted to all pairs, does better, at 0.60. Pairs that reacted in the laboratory were left out, though some are allowed here, such as Ti on MgO. The angle was not scored, and the height and the barrier are unchecked. Three pairs that were found later, on Y₂O₃ and BaTiO₃, were missed by 0.4 to 0.6 J/m², and leave those figures nearly as they are. Only 16 of the listed crystals were compared, so the rest are unchecked, as are films of Sb, Bi and compounds.", "properties": {"work of adhesion": {"bar": "missed, with an error in a change of 0.73 J/m² where at most 0.45 was allowed, and 73% of signs right where 80% were needed", "least_change_taken_as_resolved": "0.8 J/m²"}}, "failed": {"a work of adhesion's change between two substrates": "an error in a change of 0.68 J/m², against a bar of 0.45 and 0.60 for predicting no change"}}, "warnings": ["A barrier below about 1 eV may be no barrier at all, since r²SCAN's Fermi level stops near its own conduction edge, which lies up to 0.8 eV below HSE06's.", "There is no Hubbard U, and no spin unless the metal is a magnet, so electrons that pass to the oxide's cations are poorly described."], "work_of_adhesion_J_per_m2": 1.78, "work_to_part_J_per_m2": 1.78, "work_to_part_before_sides_relax_J_per_m2": 3.61, "work_to_part_by_PET_MAD_J_per_m2": 1.37, "given_back_as_sides_relax_J_per_m2": {"film": 0.17, "ceramic": 1.67}, "contact_angle_degrees": 106, "metal_surface_energy_J_per_m2": 2.48, "ceramic_surface_energy_mean_of_both_faces_J_per_m2": 1.4, "first_layer_above_highest_ceramic_atom_angstrom": 1.63, "first_layer_to_nearest_ceramic_atom": {"Nb–Mg": {"least_angstrom": 2.98, "mean_angstrom": 3.33, "film_atoms": 11, "film_atoms_near_the_least": 5, "near_means_within_angstrom": 0.35}, "Nb–O": {"least_angstrom": 2.1, "mean_angstrom": 2.18, "film_atoms": 11, "film_atoms_near_the_least": 11, "near_means_within_angstrom": 0.35}, "Nb–Ti": {"least_angstrom": 2.77, "mean_angstrom": 3.15, "film_atoms": 11, "film_atoms_near_the_least": 5, "near_means_within_angstrom": 0.35}}, "in_the_top_angstrom_of_a_cell_of_the_bare_face": "1 Mg and 3 O", "area_angstrom2": 88.1, "film_principal_strains": [0.0546, -0.011], "angle_as_laid_between_film_shortest_in_plane_bond_and_face_shortest_repeat_degrees": 7.6, "k_mesh": [3, 3, 1], "electron_barrier_with_HSE06_edges_eV": 0.49, "ceramic_HSE06_gap_on_its_mesh_eV": 5.34, "barrier_range_over_the_middle_atoms_eV": 0.74, "barrier_definition": "The bulk's HSE06 conduction edge, lined up on the electrostatic potential at the slab's middle atoms, less the slab's r²SCAN+rVV10 Fermi level. The range is the span of those atoms' line-ups. That span is between single sites of a thin, relaxed slab, and isn't the mean's error. In 173 test designs the innermost atoms alone moved the mean by at most about 0.25 eV.", "bulk_HSE06_and_r2SCAN_edges_seconds_on_16_CPUs": 20, "crystals": ["MgTiO₃ is indexed in R-3, with a = 5.043 Å, c = 13.833 Å, as DFT relaxed it. It started from the Crystallography Open Database's entry 9003758, which PET-MAD relaxed first."], "structure_relaxed_by_PET_MAD": {"cell_angstrom": [[7.565, 4.368, 0.0], [-5.043, 8.735, 0.0], [0.0, 0.0, 27.093]], "elements": ["Mg", "Mg", "Mg", "Mg", "O", "O", "O", "O", "O", "O", "O", "O", "O", "O", "O", "O", "Ti", "Ti", "Ti", "Ti", "Ti", "Ti", "Ti", "Ti", "O", "O", "O", "O", "O", "O", "O", "O", "O", "O", "O", "O", "Mg", "Mg", "Mg", "Mg", "Mg", "Mg", "Mg", "Mg", "O", "O", "O", "O", "O", "O", "O", "O", "O", "O", "O", "O", "Ti", "Ti", "Ti", "Ti", "Ti", "Ti", "Ti", "Ti", "O", "O", "O", "O", "O", "O", "O", "O", "O", "O", "O", "O", "Mg", "Mg", "Mg", "Mg", "Nb", "Nb", "Nb", "Nb", "Nb", "Nb", "Nb", "Nb", "Nb", "Nb", "Nb", "Nb", "Nb", "Nb", "Nb", "Nb", "Nb", "Nb", "Nb", "Nb", "Nb", "Nb", "Nb", "Nb", "Nb", "Nb", "Nb", "Nb", "Nb", "Nb", "Nb", "Nb", "Nb", "Nb", "Nb", "Nb", "Nb", "Nb", "Nb", "Nb", "Nb", "Nb", "Nb", "Nb"], "positions_angstrom": [[-0.003, 5.821, 5.5], [2.519, 10.188, 5.5], [-2.524, 10.188, 5.5], [5.041, 5.821, 5.5], [0.969, 7.41, 5.79], [-4.074, 7.41, 5.79], [3.491, 3.042, 5.79], [-1.552, 3.042, 5.79], [3.179, 5.868, 5.789], [-1.865, 5.868, 5.789], [0.657, 10.236, 5.789], [0.657, 1.501, 5.789], [3.41, 8.552, 5.789], [-1.633, 8.552, 5.789], [5.932, 4.185, 5.789], [0.888, 4.185, 5.789], [5.041, 8.733, 6.62], [-0.002, 8.733, 6.62], [2.52, 13.101, 6.62], [2.52, 4.366, 6.62], [2.52, 7.278, 7.114], [-2.523, 7.278, 7.114], [-0.002, 11.646, 7.114], [-0.002, 2.91, 7.114], [1.566, 8.661, 7.987], [-3.477, 8.661, 7.987], [4.088, 4.294, 7.987], [-0.956, 4.294, 7.987], [1.8, 5.76, 7.987], [-3.243, 5.76, 7.987], [-0.721, 10.128, 7.987], [-0.721, 1.392, 7.987], [4.195, 7.413, 7.987], [-0.848, 7.413, 7.987], [1.673, 11.781, 7.987], [1.673, 3.046, 7.987], [-0.0, 5.824, 8.915], [2.522, 10.191, 8.915], [2.522, 1.456, 8.915], [5.043, 5.824, 8.915], [-2.505, 4.381, 9.323], [0.009, 8.736, 9.324], [-0.035, -0.015, 9.315], [2.518, 4.369, 9.321], [-1.588, 5.744, 10.592], [0.929, 10.123, 10.601], [0.897, 1.367, 10.482], [3.437, 5.75, 10.53], [0.84, 4.441, 10.6], [3.418, 8.849, 10.54], [-1.624, 8.846, 10.471], [5.879, 4.443, 10.574], [0.781, 7.246, 10.536], [3.251, 11.64, 10.571], [3.224, 2.889, 10.468], [5.795, 7.209, 10.531], [2.546, 7.267, 11.312], [-2.51, 7.299, 11.444], [-0.072, 11.584, 11.456], [-0.022, 2.86, 11.361], [-0.045, 5.828, 12.046], [2.595, 10.28, 11.959], [-2.452, 10.158, 11.726], [5.035, 5.706, 11.977], [4.108, 7.212, 12.697], [-0.956, 7.414, 12.67], [1.559, 11.742, 12.87], [1.559, 2.784, 12.781], [1.907, 8.615, 12.675], [-3.298, 8.646, 12.825], [4.135, 4.15, 12.689], [-0.82, 4.183, 12.771], [1.771, 5.997, 12.668], [-3.151, 5.898, 12.845], [-0.804, 10.21, 12.896], [-0.737, 1.553, 12.697], [5.03, 8.684, 11.835], [0.117, 8.767, 11.872], [2.549, 13.109, 11.824], [2.421, 4.328, 11.872], [-0.544, 15.73, 14.771], [0.648, 18.345, 14.619], [1.548, 13.856, 14.672], [2.818, 16.454, 14.518], [3.93, 19.074, 14.746], [-2.745, 17.551, 14.734], [3.59, 11.578, 14.458], [4.858, 14.44, 14.482], [-1.39, 12.965, 14.767], [6.877, 12.124, 14.737], [0.448, 10.833, 14.574], [-2.067, 15.218, 17.022], [-0.918, 18.016, 16.939], [0.042, 13.233, 16.986], [1.191, 16.028, 16.964], [2.258, 18.747, 16.977], [0.868, 8.463, 16.998], [2.069, 11.249, 16.922], [3.231, 14.05, 16.852], [4.362, 16.773, 16.944], [5.201, 12.013, 16.861], [6.398, 14.801, 16.914], [-0.461, 15.612, 19.263], [0.685, 18.392, 19.263], [1.602, 13.627, 19.263], [2.748, 16.406, 19.263], [3.895, 19.186, 19.263], [-2.524, 17.598, 19.263], [3.666, 11.642, 19.263], [4.812, 14.421, 19.263], [-1.607, 12.833, 19.263], [6.875, 12.436, 19.263], [0.456, 10.848, 19.263], [-2.066, 15.215, 21.593], [-0.919, 17.995, 21.593], [-0.002, 13.23, 21.593], [1.144, 16.009, 21.593], [2.29, 18.789, 21.593], [0.915, 8.465, 21.593], [2.061, 11.245, 21.593], [3.207, 14.024, 21.593], [4.353, 16.804, 21.593], [5.27, 12.039, 21.593], [6.416, 14.818, 21.593]]}, "structure_relaxed_by_DFT": {"cell_angstrom": [[7.565, 4.368, 0.0], [-5.043, 8.735, 0.0], [0.0, 0.0, 27.093]], "elements": ["Mg", "Mg", "Mg", "Mg", "O", "O", "O", "O", "O", "O", "O", "O", "O", "O", "O", "O", "Ti", "Ti", "Ti", "Ti", "Ti", "Ti", "Ti", "Ti", "O", "O", "O", "O", "O", "O", "O", "O", "O", "O", "O", "O", "Mg", "Mg", "Mg", "Mg", "Mg", "Mg", "Mg", "Mg", "O", "O", "O", "O", "O", "O", "O", "O", "O", "O", "O", "O", "Ti", "Ti", "Ti", "Ti", "Ti", "Ti", "Ti", "Ti", "O", "O", "O", "O", "O", "O", "O", "O", "O", "O", "O", "O", "Mg", "Mg", "Mg", "Mg", "Nb", "Nb", "Nb", "Nb", "Nb", "Nb", "Nb", "Nb", "Nb", "Nb", "Nb", "Nb", "Nb", "Nb", "Nb", "Nb", "Nb", "Nb", "Nb", "Nb", "Nb", "Nb", "Nb", "Nb", "Nb", "Nb", "Nb", "Nb", "Nb", "Nb", "Nb", "Nb", "Nb", "Nb", "Nb", "Nb", "Nb", "Nb", "Nb", "Nb", "Nb", "Nb", "Nb", "Nb"], "positions_angstrom": [[-0.003, 5.821, 5.5], [2.519, 10.188, 5.5], [-2.524, 10.188, 5.5], [5.041, 5.821, 5.5], [0.969, 7.41, 5.79], [-4.074, 7.41, 5.79], [3.491, 3.042, 5.79], [-1.552, 3.042, 5.79], [3.179, 5.868, 5.789], [-1.865, 5.868, 5.789], [0.657, 10.236, 5.789], [0.657, 1.501, 5.789], [3.41, 8.552, 5.789], [-1.633, 8.552, 5.789], [5.932, 4.185, 5.789], [0.888, 4.185, 5.789], [5.041, 8.733, 6.62], [-0.002, 8.733, 6.62], [2.52, 13.101, 6.62], [2.52, 4.366, 6.62], [2.52, 7.278, 7.114], [-2.523, 7.278, 7.114], [-0.002, 11.646, 7.114], [-0.002, 2.91, 7.114], [1.566, 8.661, 7.987], [-3.477, 8.661, 7.987], [4.088, 4.294, 7.987], [-0.956, 4.294, 7.987], [1.8, 5.76, 7.987], [-3.243, 5.76, 7.987], [-0.721, 10.128, 7.987], [-0.721, 1.392, 7.987], [4.195, 7.413, 7.987], [-0.848, 7.413, 7.987], [1.673, 11.781, 7.987], [1.673, 3.046, 7.987], [0.0, 5.824, 8.915], [2.522, 10.191, 8.915], [2.522, 1.456, 8.915], [5.043, 5.824, 8.915], [-2.516, 4.371, 9.301], [0.018, 8.746, 9.314], [-0.022, -0.008, 9.308], [2.523, 4.368, 9.302], [-1.61, 5.758, 10.545], [0.925, 10.136, 10.615], [0.921, 1.391, 10.465], [3.446, 5.735, 10.512], [0.858, 4.453, 10.561], [3.404, 8.859, 10.518], [-1.629, 8.835, 10.479], [5.92, 4.46, 10.57], [0.759, 7.246, 10.505], [3.266, 11.644, 10.593], [3.266, 2.896, 10.461], [5.795, 7.23, 10.5], [2.545, 7.27, 11.297], [-2.492, 7.282, 11.385], [-0.024, 11.623, 11.499], [-0.028, 2.892, 11.363], [-0.003, 5.83, 11.971], [2.523, 10.267, 12.007], [-2.432, 10.214, 11.703], [5.074, 5.762, 11.92], [4.105, 7.226, 12.661], [-0.977, 7.357, 12.67], [1.638, 11.908, 12.97], [1.625, 2.819, 12.777], [1.869, 8.562, 12.635], [-3.257, 8.659, 12.754], [4.164, 4.176, 12.71], [-0.84, 4.228, 12.73], [1.786, 5.983, 12.644], [-3.168, 5.933, 12.8], [-0.814, 10.194, 12.882], [-0.682, 1.626, 12.726], [5.007, 8.71, 11.795], [0.079, 8.743, 11.852], [2.588, 13.162, 11.8], [2.473, 4.351, 11.818], [-0.513, 15.71, 14.738], [0.677, 18.364, 14.54], [1.536, 13.694, 14.598], [2.768, 16.353, 14.464], [3.872, 19.061, 14.695], [-2.726, 17.582, 14.671], [3.557, 11.611, 14.406], [4.844, 14.409, 14.457], [-1.533, 12.899, 14.736], [6.853, 12.223, 14.732], [0.451, 10.805, 14.531], [-2.097, 15.209, 16.9], [-0.94, 18.003, 16.846], [0.004, 13.213, 16.882], [1.153, 16.001, 16.876], [2.234, 18.723, 16.887], [0.861, 8.44, 16.914], [2.053, 11.24, 16.852], [3.185, 14.002, 16.775], [4.32, 16.742, 16.86], [5.195, 11.988, 16.803], [6.382, 14.772, 16.851], [-0.482, 15.587, 19.128], [0.665, 18.367, 19.128], [1.582, 13.602, 19.128], [2.728, 16.382, 19.128], [3.874, 19.161, 19.128], [-2.545, 17.573, 19.128], [3.645, 11.617, 19.128], [4.791, 14.396, 19.128], [-1.628, 12.808, 19.128], [6.854, 12.411, 19.128], [0.435, 10.823, 19.128], [-2.086, 15.19, 21.458], [-0.94, 17.97, 21.458], [-0.023, 13.205, 21.458], [1.123, 15.984, 21.458], [2.269, 18.764, 21.458], [0.894, 8.44, 21.458], [2.04, 11.22, 21.458], [3.186, 13.999, 21.458], [4.332, 16.779, 21.458], [5.249, 12.014, 21.458], [6.396, 14.793, 21.458]]}, "run_times": ["search of a film's placings with PET-MAD (124 atoms): 169 s on 16 vCPUs (AMD EPYC).", "r²SCAN+rVV10 relaxation of a slab, 6 runs (44 to 124 atoms): 40 to 960 s each on 16 vCPUs (AMD EPYC).", "r²SCAN+rVV10 levels of a slab (124 atoms): 220 s on 16 vCPUs (Intel Xeon)."]}